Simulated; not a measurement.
{"material": "amorphous Si₅₀Ge₂₂Ti₂₂Ba₆ oxide", "nominal_atomic_percent": {"Ba": 2.04, "Ge": 7.48, "O": 65.99, "Si": 17.01, "Ti": 7.48}, "how_its_cells_were_made": "The learned potential PET-MAD-S 1.6 cooled 6 melts of about 100 atoms (starting temperature 3800 to 4400 K) at 83 to 98 K/ps, with its pressure corrected to DFT's, to 45% of their starting temperature, and then to 300 K in a few ps. VASP, in r²SCAN+rVV10 without spin, then relaxed each glass's atoms and volume at 0 K. Springs kept the hot anions from pairing. So fast a quench leaves more disorder than a real glass has, and the composition may really crystallise or unmix.", "cell": "Number 5 of 6. One cell's values scatter about the glass's.", "atoms_in_the_cell": {"Ba": 2, "Ge": 7, "O": 66, "Si": 17, "Ti": 8}, "structure": {"method": "A learned potential's quench, last relaxed in r²SCAN+rVV10 by our DFT code.", "cubic_cell_side_angstrom": 11.629, "positions_angstrom": {"Ba": [[9.92, 7.91, 7.49], [11.35, 8.18, 0.28]], "Ge": [[6.8, 4.18, 2.51], [2.02, 8.12, 7.59], [8.27, 10.59, 1.09], [4.63, 11.3, 7.74], [10.95, 5.11, 1.63], [10.47, 2.39, 3.28], [8.33, 5.2, 0.06]], "O": [[2.46, 3.88, 4.44], [7.1, 6.43, 11.53], [7.61, 3.94, 0.99], [0.69, 7.06, 8.02], [9.69, 10.09, 1.99], [8.24, 6.22, 8.7], [4.49, 1.78, 5.02], [2.61, 11.1, 11.09], [3.46, 7.22, 7.97], [9.05, 1.57, 7.03], [0.98, 6.0, 4.75], [2.39, 4.79, 7.77], [1.94, 3.48, 0.34], [6.33, 2.56, 2.89], [2.17, 0.88, 9.05], [1.74, 1.09, 4.57], [8.87, 4.31, 10.32], [11.56, 0.91, 7.42], [1.74, 9.61, 8.53], [10.57, 5.14, 8.34], [2.11, 8.51, 5.86], [0.59, 10.51, 6.21], [4.87, 7.5, 1.51], [9.7, 6.04, 0.72], [11.27, 8.22, 5.06], [1.64, 5.76, 10.35], [10.04, 2.03, 9.43], [6.46, 7.71, 7.75], [5.9, 0.29, 6.77], [6.82, 0.56, 4.37], [0.66, 3.5, 9.51], [8.06, 3.91, 7.89], [0.9, 5.74, 1.14], [7.23, 9.19, 1.0], [7.97, 5.11, 3.44], [3.63, 2.67, 2.3], [5.11, 5.2, 7.72], [7.51, 9.77, 8.99], [11.04, 2.32, 4.93], [2.02, 1.02, 1.43], [7.47, 5.92, 5.88], [10.76, 4.1, 3.05], [0.56, 10.47, 1.07], [9.83, 8.91, 9.95], [3.11, 11.38, 6.89], [10.83, 3.66, 0.47], [11.12, 1.12, 2.27], [9.66, 11.15, 8.61], [5.62, 8.43, 10.27], [8.99, 3.79, 5.5], [6.76, 2.61, 6.06], [10.59, 11.41, 4.41], [5.36, 5.12, 2.52], [3.72, 1.83, 11.23], [3.5, 5.53, 0.63], [8.66, 11.06, 11.08], [0.96, 9.89, 3.61], [10.97, 6.72, 2.75], [0.36, 0.95, 11.07], [3.09, 6.2, 3.14], [3.52, 5.89, 5.69], [4.67, 0.34, 9.36], [4.95, 9.64, 8.03], [9.9, 6.16, 5.09], [8.77, 2.08, 3.28], [7.42, 0.29, 1.81]], "Si": [[2.51, 5.51, 4.49], [9.07, 4.82, 8.82], [8.92, 10.2, 9.73], [8.24, 2.9, 6.61], [2.02, 5.09, 0.15], [4.21, 6.1, 1.97], [0.89, 9.32, 5.11], [5.95, 1.31, 5.52], [1.34, 0.02, 0.35], [7.38, 1.32, 3.05], [10.09, 1.03, 8.17], [6.14, 8.9, 8.81], [2.89, 2.29, 0.93], [11.23, 6.74, 4.32], [3.31, 0.65, 10.18], [3.63, 5.73, 7.3], [8.59, 5.23, 4.92]], "Ti": [[3.05, 2.24, 4.03], [6.18, 7.92, 0.29], [0.12, 0.75, 5.41], [6.76, 5.98, 7.54], [11.19, 10.93, 2.73], [0.9, 5.14, 8.77], [11.28, 2.6, 10.7], [1.56, 11.28, 7.82]]}}, "density": {"method": "The volume that VASP's r²SCAN+rVV10 gave after the learned potential's quench.", "known_error": "It was 4% from the measured density (root mean square) in 45 oxide glasses and dense films.", "g_per_cm3": 2.85}, "thermal_conductivity": {"method": "Calculated by the harmonic theory of Allen and Feldman, in r²SCAN+rVV10 without spin, by our plane-wave PAW DFT code. That relaxed the cell's atoms again at its volume, to 0.003 eV/Å, and found its force constants by perturbation theory, at 500 eV and Γ. They were interpolated to 4×4×4 wavevectors, with the long-ranged forces of the Born charges. A mode's diffusivity sums its couplings to the others by the heat flux, and we gave that sum's delta function a Gaussian's standard deviation of 1.3 meV, which is four spacings of the lower half of the modes. The modes have Bose–Einstein statistics, and the structure is frozen at every temperature. Anharmonicity, the long free paths of sound waves, any electrons' heat and a film's interfaces are left out.", "known_error": "It usually reads low, and it failed its check on films. For about 55 bulk oxide glasses at room temperature, it gave a median 0.8 of the measured value, and 0.65 to 1.1 for eight in ten. About a quarter of those were measured as diffusivities, which we multiplied by our own heat capacities. For 19 oxide and nitride films the median was 0.8 too, but that range was 0.5 to 1.6, and it predicted the changes between one laboratory's films no better than assuming none. In–Zn and In–Ga–Zn oxides read 0.45 to 0.75, and no oxide of Hf or Zr could be checked. Other temperatures are nearly unchecked, and the cold values can be much lower still, as Si₃N₄'s was at 100 K.", "cautions": ["Some of these results are doubtful; see the notes after them."], "at_300_k_w_per_m_k": 0.7, "along_x_y_and_z_at_300_k_w_per_m_k": [0.719, 0.653, 0.728], "by_temperature_w_per_m_k": {"100 K": 0.405, "150 K": 0.525, "200 K": 0.603, "250 K": 0.658, "300 K": 0.7, "400 K": 0.758, "500 K": 0.794, "600 K": 0.818}, "notes_on_the_results": {"cautions": ["In this cell, some interpolated modes away from Γ are imaginary, and are left out."]}}, "dielectric_response": {"method": "Perturbation theory in r²SCAN+rVV10 by our DFT code, on a shifted 2×2×2 mesh, with the ions' part from the harmonic modes at Γ. One soft mode can dominate that part in a cell.", "known_error": "These weren't themselves checked against measurements. In 356 oxide cells both constants were a median 2% above those of a method in VASP, whose static constant erred by about 25% against measured oxides. That one was 1.6 to 1.8 times too high for five of nine films with much La or Zr, and only 0.4 to 0.6 of the four highest measured constants, those of Nb₂O₅, SrTa₂O₆, LaLuO₃ and a bismuth borate.", "electronic_dielectric_constant": 2.65, "static_dielectric_constant": 6.67, "mean_born_charges_e": {"Ba": 2.6, "Ge": 3.45, "O": -1.82, "Si": 3.44, "Ti": 4.03}}, "run_times": ["r²SCAN+rVV10 relaxation, perturbation theory with a field and Allen–Feldman sums in our DFT code (100 atoms): 602 s on 16 vCPUs (AMD EPYC)."]}